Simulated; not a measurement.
{"formula": "Na5Cr(PO4)2F2", "space_group": "P-3", "property": "band gap", "method": {"name": "HSE06, without phonons or spin–orbit coupling", "program": "dft", "known_error": "In our tests on 44 magnetic insulators of 3d metals, HSE06 missed the measured gap, mostly an edge of absorption, by 0.7 eV on average, and was usually too wide."}, "notes": ["The least direct gap is taken within one spin.", "HSE06's band edges were sought on its k-mesh, at points where the ground state's bands lie at or near their edges, and where its own levels pointed to a narrower gap. So a place that symmetry doesn't fix is usually taken from those bands, and is only rough.", "Excitations within a partly filled d shell can absorb light far below this gap.", "Coordinates of k are in the reciprocal axes of the conventional cell.", "The remaining notes are on the crystal's structure and ground state.", "A measured crystal that otherwise matches it is reported with a distortion to a lower symmetry, which the calculated one lacks.", "r²SCAN+U can choose the wrong magnetic order, or give one to a crystal that really has none."], "caution": "The crystal's structure or ground state is in some doubt; see the notes after the results.", "values": {"band_gap_eV": 5.25, "gap_type": "indirect, but nearly direct", "valence_top_at": "near k = (0.58, −0.25, 0.29)", "conduction_bottom_at": "A", "least_direct_gap_eV": 5.27, "least_direct_gap_at": "near k = (0.33, −0.08, 0.19)", "sizes_of_the_largest_moments_within_atomic_spheres_μB": {"Cr": 2.43}}, "structure": {"cell": {"a": 10.545, "c": 6.651}, "sites": [["Na", "1a", 0, 0, 0], ["Na", "1b", 0, 0, 0.5], ["Na", "2d", "1/3", "2/3", 0.0732], ["Na", "2d", "1/3", "2/3", 0.5082], ["Na", "3e", 0.5, 0, 0], ["Na", "6g", 0.1427, 0.3152, 0.2611], ["Cr", "3f", 0.5, 0, 0.5], ["P", "6g", 0.1832, 0.369, 0.7511], ["O", "6g", 0.0735, 0.6519, 0.7128], ["O", "6g", 0.0932, 0.2012, 0.7445], ["O", "6g", 0.1374, 0.434, 0.5741], ["O", "6g", 0.1711, 0.4311, 0.9521], ["F", "6g", 0.1404, 0.6236, 0.2983]], "relaxed_in": "r²SCAN+U (U = 1 eV on Cr)", "starting_structure": "a measured one from the Crystallography Open Database"}, "ground_state": {"method": "r²SCAN+U", "program": "dft", "energy_above_hull_meV_per_atom": 0, "band_gap_eV": 3.65, "magnetic_order": "ferromagnetic", "kind_of_order_is_decided_in_this_method": false}, "notes_on_the_results": {"notes": ["Both edges belong to the majority spin.", "The remaining notes are on the crystal's structure and ground state.", "The crystal's relaxation began in space group P3 with 54 atoms in the primitive cell, and ended within 0.03 Å of the higher symmetry of space group P-3.", "The magnetic order is undecided, since the lowest states are too close to rank with confidence."]}, "run_times": {"this_property": ["HSE06 single point with band energies (54 atoms, 9 k-points, bands at 5 k-points, spin-polarised): 2.2 min on 32 vCPUs (AMD EPYC)."]}}